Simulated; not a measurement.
{"formula": "Ti3Mn4P4", "space_group": "Immm", "property": "orbital make-up of the electronic states", "method": {"name": "r²SCAN, with Löwdin's projections of the states", "program": "our DFT code", "known_error": "In our tests on 61 crystals, our DFT code and VASP agreed within 0.05 eV on a centre and 1 point on a share nine times in ten, but another choice of orbitals often changes a share by 10 to 60% of itself, and typically moves a centre by 0.1 eV, or by 0.3 for an early metal's d and 0.7 for a metal's p."}, "notes": ["Our DFT code projects the states on free atoms' orbitals, made orthogonal by Löwdin's method, and our own script averages over energy, so counts and shares are approximate.", "A shell's centre is the mean energy of the middle 80% of its filled states, over all its element's atoms, and its marks are the means around their 10% and 90% points. Its count includes its share of the bonds, so a formally empty shell has one too.", "Energies are from the Fermi level, and states are counted down to −12 eV, or −17 for Ti 3d and P 3p. A shell may have gaps between its marks, so its centre is a mean and needn't be a level. Weight in a distant band can pull a mark far out, and the centre too.", "Densities of states are of both spins, and are converged to about 5%, except beside narrow peaks and in dips. Those at the Fermi level are averaged over about 0.1 eV, so beside a steep edge they take in its tail.", "The rest of the states lies in shells that aren't named, such as most elements' outer s, or in no orbital, as between the atoms. Most metals' empty p shells aren't projected on, so their neighbours' counts and shares take in part of that weight.", "The remaining notes are on the crystal's structure and ground state.", "r²SCAN can give a metal moments that are too large, or that the real one lacks, and can choose the wrong order."], "values": {"filled_shells": {"Ti 3d": {"electrons_per_atom": 3.0, "centre_eV": -2.3, "lower_mark_eV": -6.5, "upper_mark_eV": -0.3}, "Mn 3d": {"electrons_per_atom": 5.9, "centre_eV": -2.43, "lower_mark_eV": -5.1, "upper_mark_eV": -0.6}, "P 3p": {"electrons_per_atom": 3.8, "centre_eV": -4.93, "lower_mark_eV": -6.8, "upper_mark_eV": -2.2}}, "states_at_the_fermi_level_per_eV_per_atom": 0.56, "mean_states_per_eV_per_atom_in_ranges_from_the_fermi_level": {"−1.5 to 0 eV": 0.74, "−0.3 to 0 eV": 0.64, "0 to 0.3 eV": 0.56, "0 to 1.5 eV": 0.74}, "shares_at_the_fermi_level_percent": {"Mn 3d": 46, "Ti 3d": 42, "P 3p": 6, "the rest": 6}, "states_at_the_fermi_level_per_eV_per_atom_of_its_element": {"Ti 3d": 0.87, "Mn 3d": 0.7, "P 3p": 0.094}}, "structure": {"cell": {"a": 3.455, "b": 6.79, "c": 12.269}, "sites": [["Ti", "2a", 0, 0, 0], ["Ti", "4j", 0.5, 0, 0.3867], ["Mn", "8l", 0, 0.3017, 0.3261], ["P", "4h", 0, 0.204, 0.5], ["P", "4i", 0, 0, 0.2275]], "relaxed_in": "r²SCAN", "starting_structure": "a calculated one from the Alexandria database"}, "ground_state": {"method": "r²SCAN", "program": "our DFT code", "energy_above_hull_meV_per_atom": 84, "magnetic_order": "antiferromagnetic"}, "notes_on_the_results": {"notes": ["Within 1.5 eV of the Fermi level the density of states, per eV and atom and averaged over about 0.1 eV, is highest (1.11) at +1.15 eV. Within 1.5 eV of the Fermi level it is lowest (0.46) at +0.45 eV."]}, "run_times": {"this_property": ["Our DFT code, r²SCAN single point with density of states (11 atoms, 11×11×11 k-mesh, 20×20×20 k-mesh for the density of states, spin-polarised): 5.1 min on 16 vCPUs (AMD EPYC)."]}}